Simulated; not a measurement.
{"formula": "Mg2HgS3", "space_group": "Fdd2", "property": "point defect", "of": {"defect": "S vacancy", "site": ["S", "16b", 0.0102, 0.0811, 0.875]}, "method": {"name": "r²SCAN supercell at one k-point, searched from several starting structures in PBEsol, corrected for its size, and set against HSE06's band edges", "program": "VASP 6.6.1, with our DFT code for the band edges and the permittivity, and pydefect 0.10.1 for the correction", "known_error": "Seven anion vacancies' levels were 0.6 eV from measured ones on average; formation energies were 0.5 eV off for Schottky and Frenkel pairs, nearly all in halides, and a like calculation of neutral oxygen vacancies was 0.8 eV off."}, "notes": ["The remaining notes are on the crystal's structure and ground state.", "The gap in r²SCAN is typically 20 to 30% too narrow, by our tests."], "caution": "Some of these results are doubtful; see the notes after them.", "structure": {"cell": {"a": 8.116, "b": 24.353, "c": 11.504}, "sites": [["Mg", "8a", 0, 0, 0], ["Mg", "8a", 0, 0, 0.4986], ["Mg", "16b", 0.0015, 0.1657, 0.4978], ["Hg", "16b", 0.0004, 0.3312, 0.4989], ["S", "16b", 0, 0.2455, 0.3684], ["S", "16b", 0.0102, 0.0811, 0.875], ["S", "16b", 0.0092, 0.4173, 0.8775]], "relaxed_in": "r²SCAN", "starting_structure": "a calculated one from the Alexandria database"}, "values": {"host_band_gap_eV": 2.75, "stable_charges": [2, 0, -2], "further_charges_may_be_stable": true, "transition_levels": [{"charges": "+2/0", "above_valence_band_eV": 1.35, "below_conduction_band_eV": 1.4}, {"charges": "0/-2", "above_valence_band_eV": 2.58, "below_conduction_band_eV": 0.17}], "formation_energy_with_fermi_level_at_valence_band_top_eV": {"+2": -0.85, "+1": 1.04, "0": 1.84, "-1": 4.5, "-2": 7.0}, "formation_energy_with_fermi_level_in_mid_gap_eV": 1.84, "growth_for_these_energies": {"favours_the_defect": "most", "chemical_potentials_from_elements_at_0_K_eV": {"S": -0.48}, "in_equilibrium_with": ["the phases into which the crystal would decompose, in its place", "elemental Hg", "solid HgS from the Materials Project"]}, "opposite_growth": {"chemical_potentials_from_elements_at_0_K_eV": {"S": 0.0}, "in_equilibrium_with": ["the phases into which the crystal would decompose, in its place", "elemental S"], "adds_to_formation_energy_eV": 0.48}, "capture_of_a_carrier": {"charge_before": -2, "captures": "hole", "zero_phonon_line_eV": 2.49, "relaxation_energy_eV": 0.61, "mean_phonon_energy_meV": 24, "huang_rhys_factor": null, "classical_barrier_to_nonradiative_capture_eV": 1.47, "emission_peak_if_radiative_eV": 1.89, "emission_width_at_300_K_eV": 0.43}}, "ground_state": {"method": "r²SCAN", "program": "our DFT code", "energy_above_hull_meV_per_atom": 34, "magnetic_order": "none"}, "notes_on_the_results": {"notes": ["Charges from +2 to −2 were calculated, in a supercell of 72 atoms whose images lie 11.5 Å apart. There, at one mean-value k-point, away from Γ, VASP relaxed 16 defect structures with PBEsol, and then, with r²SCAN, the best at each charge that the defect held. A relaxation stops, often at its first step in the second functional, once it is predicted to gain under 4 meV more in the first or 8 meV in the second, and that gain is counted. One that runs out of steps may have up to 50 meV left. The size correction (after Kumagai and Oba) uses a static permittivity of 9.1 to 9.9 by axis. Of three sites it is on the one that is lowest at a charge of +2, by 0.50 and 0.54 eV in PBEsol. Its other charges were started only there, and on another site its levels may differ.", "Aligned by the mean electrostatic potential, HSE06's valence-band top lies 0.40 eV below r²SCAN's, and its conduction-band bottom 0.15 eV above r²SCAN's, whose gap is 2.20 eV with the supercell's settings. These values leave out spin–orbit coupling, which hardly changes the ground state's gap. Unless it is said below, a deep level stays put while those edges move, so its depth changes by that edge's shift.", "The level (+2/0) takes more than one electron at once (negative U), and there the charge +1 lies 0.55 eV higher. The level (0/−2) takes more than one electron at once, but there the charge −1 lies 0.08 eV higher, so near that a negative U isn't shown.", "At a charge of +2, its 2 nearest Mg (at first 2.44 Å away) move about 0.65 Å outwards, and its 2 nearest Hg (at first 2.57 Å away) move about 0.6 Å outwards. At a charge of 0, its 2 nearest Mg (at first 2.44 Å away) move about 0.15 Å outwards, and its 2 nearest Hg (at first 2.57 Å away) move about 0.75 Å inwards. At a charge of −2, one Hg atom nearby moves 1.3 Å towards the site, and then has 1 Mg at 2.71 Å, 2 S at 2.91 Å and 1 Hg at 3.16 Å, while one other Hg atom moves 1.2 Å towards the site.", "These energies put the crystal 34 meV per atom above its competing phases of other formulas, so it is taken as level with them, which narrows the chemical potentials' range or fixes them.", "At a charge of −2 the defect can capture a hole from the valence-band top, which frees 2.49 eV. The atoms then move, by 11.4 amu^½ Å in mass-weighted distance, and give 0.61 eV to phonons, so the emission peaks at 1.89 eV. Of that relaxation, 0.15 eV is the correction for the cell's size, mostly for the ions' polarisation beyond it. The motion and its forces are only those within the cell. By the forces that set off that motion, the phonons' mean energy is 24 meV, and so the Huang–Rhys factor is 25. That makes the band 0.29 eV wide at half its height in the cold, and 0.43 eV at 300 K. The two states' parabolas cross 1.5 eV up, which is the classical barrier to capture without light. Any error in HSE06's gap passes into these energies. This capture is at the level (−1/−2), 2.49 eV above the valence-band top and 0.25 eV below the conduction-band bottom. That isn't among the levels above, since the state at a charge of −1 misses being stable by 0.08 eV where it comes nearest. In that state, with one unpaired electron and 66% of the atoms' spin on two Hg and one S, one Hg atom nearby moves 1.0 Å towards the site, and then has 3 S at 2.81 to 2.97 Å, 1 Hg at 3.00 Å and 2 Mg at 3.09 to 3.26 Å, while one other Hg atom moves 0.8 Å towards the site. Stiff modes rule the phonons' mean energy, and far softer ones the atoms' motion, so that Huang–Rhys factor can't be trusted. In our tests in GaN, this method's emission peaks were 0.15 to 0.9 eV too low.", "That near the conduction-band bottom, and at so high a charge, (0/−2) may not lie in the gap at all, given the error of the correction for the cell's size.", "With the Fermi level less than 0.42 eV above the valence-band top its energy is below zero, so it would form until it had pushed the Fermi level back.", "Only the nearest neighbours are listed, so longer bonds may be left out. HSE06 often makes so wide a gap too narrow, by a few tenths of an eV or, in the widest, by over 2 eV, so levels may lie further from one edge or both than is given, and one just inside the true gap may be missed. The edges' error also passes into the formation energies of charged states, and of those with a shallow or localised carrier."]}, "run_times": {"this_property": ["Our DFT code, r²SCAN single point (24 atoms, 25 k-points): 18 s on 4 vCPUs (AMD EPYC).", "Our DFT code, HSE06 single point (24 atoms, 25 k-points): 1.7 min on 32 vCPUs (AMD EPYC).", "Our DFT code, r²SCAN single point with band energies (24 atoms, 32 k-points, bands at 4 k-points): 32 s on 4 vCPUs (AMD EPYC).", "Our DFT code, r²SCAN DFPT Γ-point phonons, permittivity and Born charges with their ground state (24 atoms, 32 k-points, further k-points of its own for the field's response): 3.4 min on 16 vCPUs (AMD EPYC).", "pydefect, finite-size charge corrections, 18 runs: 2 to 3 s each on 4 vCPUs, summing to 42 s.", "Its runs, timed or not, include those on the perfect crystal, and any on an element, but not those behind its hull of competing phases."]}}